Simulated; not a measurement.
{"formula": "HfZrRh", "space_group": "P4/mmm", "property": "optical response and colour of a metal", "method": {"name": "r²SCAN", "program": "dft", "known_error": "In our tests on 21 metals, its reflectance near 633 nm missed the measured one by 4 percentage points in the median, but by 19 to 28 in copper, TiN and AuAl₂, and in an earlier test by 38 in VN."}, "notes": ["The spectrum is that of independent particles, without local fields or spin–orbit coupling. The free electrons' damping isn't calculated, but taken as 0.1 eV. The transitions between bands are smeared by 0.1 eV, and their lifetimes, which would smooth peaks and dips, are left out.", "A reflectance is a flat surface's at normal incidence, and the colour is that of its mirror reflection in daylight. They and ε are means over polarisations. The film is free-standing and has that mean ε, and the sunlight is AM1.5G. The sphere is far smaller than the wavelength, and a value for a range is a mean over photon energy.", "The lowest plasmon is taken as the first energy at which ε₁ rises through zero with an ε₂ under 2, or under 5 if that zero is sharp. The strongest peak of energy loss can lie far higher. Over 8 eV ε₁ often grazes zero, so the plasmon can be many eV wide, and another zero could have counted. Its energy hasn't been tested against measurement."], "caution": "The crystal's structure or ground state is in some doubt; see the notes after the results.", "structure": {"cell": {"a": 3.275, "c": 10.584}, "sites": [["Hf", "2g", 0, 0, 0.3469], ["Zr", "2h", 0.5, 0.5, 0.1565], ["Rh", "1a", 0, 0, 0], ["Rh", "1d", 0.5, 0.5, 0.5]], "relaxed_in": "r²SCAN", "starting_structure": "a calculated one from the Open Quantum Materials Database"}, "values": {"unscreened_plasma_energy_of_free_electrons_eV": 4.09, "least_unscreened_plasma_energy_over_polarisations_eV": 3.56, "polarisation_of_plasmon_and_onset": "across c", "lowest_plasmon_eV": 12.73, "interband_onset_eV": null, "reflectance_percent": {"450 nm": 52, "550 nm": 60, "633 nm": 55, "650 nm": 55}, "permittivity_at_633_nm": {"ε1": 4.4, "ε2": 26}, "interband_ε2": {"0.5 eV": 75, "0.75 eV": 47, "1 eV": 29, "1.25 eV": 23, "1.5 eV": 24, "2 eV": 26, "3 eV": 17, "5 eV": 9.2}, "colour_CIELAB": {"L*": 81, "a*": -4, "b*": 5, "C*": 7}, "sunlight_absorbed_by_an_opaque_piece_percent": 41, "daylight_through_a_10_nm_film_percent": 17, "width_of_hyperbolic_range_eV": 0.0, "absorption_of_a_small_sphere_in_water_um2_per_um3": {"400 to 700 nm": 13, "700 to 1350 nm": 5.2}, "mean_interband_ε2_from_800_to_2500_nm": 36}, "ground_state": {"method": "r²SCAN", "program": "dft", "energy_above_hull_meV_per_atom": 15, "magnetic_order": "none"}, "notes_on_the_results": {"notes": ["The free electrons' plasma energy is 4.09 eV (4.3 across c and 3.6 along c). The plasmon is given for light polarised across c, where the crystal conducts best. That polarisation's ε₁ first rises through zero at 1.31 eV, but with an ε₂ of 22 that is too damped to count as a plasmon. The lowest zero that is sharp, or has little loss, is the plasmon at 12.73 eV.", "For light polarised across c, the ε₂ of the transitions between bands is already over 1 at 0.3 eV, the lowest energy that is looked at, so no onset is given. A clear window, in which it stays under 1 just above the plasmon, is looked for only where the plasmon lies under 5 eV.", "The absorption of a small sphere of it in water has no strong, clear peak between 0.5 and 5 eV, but rises to 58 μm² per μm³ by 5 eV. The sphere's plasmon needs ε₁ near −3.5 and a small ε₂.", "From 3.33 eV to 4.43 eV, ε₁ is negative for one polarisation and positive for another, and that is the widest of several such stretches. But to count as hyperbolic it has to be larger in size than ε₂ in both, and no such range is 0.05 eV wide. Within that stretch it comes nearest at 3.72 eV, where ε is −1.4 + 13i across c and 1.3 + 12i along c.", "The remaining notes are on the crystal's structure and ground state.", "Another structure of this formula, one built by analogy with a form of HfZrIr, in space group Pnma, lies 10 meV per atom below the crystal."]}, "run_times": {"this_property": ["r²SCAN single point with independent-particle optics (6 atoms, 512 k-points, 128-point k-mesh for the optics, 122 bands, k·p interpolation between the k-points): 73 s on 4 vCPUs (Intel Xeon)."]}}